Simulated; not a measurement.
{"material": "amorphous SiO₂/largely crystalline HfO₂ with an oxide layer of 75% Ba and 25% Ag", "family": "dipole layers between amorphous silica and largely crystalline hafnia", "design": {"dopant": "Ba", "codopant": "Ag", "share": 25}, "added_cations_1e14_per_cm2": {"Ag": 1.81, "Ba": 5.44}, "method": "Learned potentials made this structure. NEP89 quenched the two films, and PET-MAD relaxed them, and then, with every mass set to 25 u, melted the middle of the stack at 5000 K, held it at 3200 K for 4.5 ps, cooled it to 1400 K in 9 ps and then to 100 K, and relaxed it. r²SCAN at 500 eV (PAW, Γ point, dipole correction) then relaxed it for up to 12 steps, towards 0.12 eV/Å. Atoms tagged 0 stayed where the potentials put them, and those tagged 2 moved as one body. The undoped stacks' and crystalline oxides' values were calculated beforehand in the DFT code, with the same PAW files. A threshold shift is the vacuum step of a blank, which is the same stack with a layer of HfO₂, less this stack's.", "check_against_measurements": "This method missed its check: for six elements, differences between mean shifts were 0.32 V off, where 0.25 was allowed and predicting no change gives 0.44. That supports a large change's direction, and not its size. The other quantities are unchecked. No measured shift was compared for Ag. No measured shift was compared for Ba.", "limits": "There is no silicon channel, gate metal or fixed charge, and the layer was put at the interface by hand. The potentials have no explicit long-range electrostatics. PET-MAD's energies favour large dipoles more than r²SCAN's do, so it probably exaggerates differences between layers. The slab's free faces can set its gap. The melt's height is fixed by an assumed volume for each oxide, which the added thickness mostly repeats.", "note": "This is one small glass. Its step scatters from glass to glass by 0.6 to 1.2 V, depending on the layer, so only the mean of many is a prediction. A state's shares are as the DFT code divides it among the atoms, and another division would give other shares.", "zero_of_the_shifts": "The blank only adds HfO₂ to HfO₂, which should shift nothing, yet its vacuum step lies 0.26 ± 0.05 V from that of the stack with no layer, for an unknown cause. So the zero of these shifts is unsure by about that much, and those from the blank were mostly more negative than the measured ones.", "threshold_shift_of_all_cells_V": {"mean": -1.365, "standard_error": 0.095, "cells": 126, "mean_from_the_stack_with_no_layer": -1.102}, "r2SCAN": {"vacuum_step_hafnia_less_silica_eV": 0.382, "slab_gap_eV": 3.121, "highest_filled_state_shares": {"O": 0.95, "Si": 0.0, "Hf": 0.04, "Ba": 0.0, "Ag": 0.0}, "lowest_empty_state_shares": {"O": 0.52, "Si": 0.06, "Hf": 0.04, "Ba": 0.13, "Ag": 0.26}, "threshold_shift_V": -1.902, "largest_force_left_eV_per_angstrom": 0.266, "dopants": {"Ag": {"effective_coordination_number": 3.32, "oxygen_bond_angstrom": 2.328, "share_of_its_oxygens_on_Si": 0.71, "share_of_its_oxygens_on_Hf": 0.29}, "Ba": {"effective_coordination_number": 5.28, "oxygen_bond_angstrom": 2.685, "share_of_its_oxygens_on_Si": 0.44, "share_of_its_oxygens_on_Hf": 0.64}}, "Si_O_Si_bridges": 43, "oxygens_on_one_Si": 10, "O_O_bonds": 0}, "structure_from_the_learned_potentials": {"cell_angstrom": [10.5, 10.5, 30.0], "elements": "O Si O Si O O O Si O O Si Si O O Si Si O Si O Si O O O O O O Si O O Si Si O Si O O O O O O O O O Si O Si Si Si Si O O O O O O O O Si Si O O O O Si Si O O Si O O O O Si O O Hf O Hf O O O O O O O Hf Hf O Hf O O O O O O O O O O O Hf O Hf O O O Hf Hf O Hf O Hf O O O O Hf O O O O O Hf Hf Hf O Hf O Hf O O O O O Hf Hf O Hf Hf Hf O Hf O Hf O Ba Ba Ba O O O Ag Ag O O Ba Ba O O Ba", "tags": "100110101110011100010110001110011100100000011001011110001000101100111110121121111111111222122111222222212111222122212121222111112221211222211122111111111111111", "positions_angstrom": [[6.329, 2.041, 12.696], [8.084, 5.656, 6.872], [2.458, 1.23, 8.069], [2.423, 0.876, 11.849], [4.332, 6.23, 10.2], [4.621, 7.228, 5.778], [2.425, 3.258, 10.082], [8.967, 0.831, 7.457], [3.898, 7.306, 12.489], [5.77, 8.309, 10.836], [2.798, 3.629, 11.595], [7.81, 8.662, 7.074], [7.625, 8.585, 8.707], [8.311, 6.495, 10.904], [2.369, 6.635, 12.461], [6.626, 9.224, 9.825], [8.011, 5.58, 8.501], [2.859, 3.557, 6.04], [8.404, 7.239, 6.546], [6.615, 4.562, 17.097], [5.014, 1.647, 7.515], [6.809, 5.671, 15.996], [8.747, 1.725, 11.929], [6.356, 9.006, 6.442], [0.539, 3.223, 8.237], [4.599, 8.04, 8.241], [5.249, 2.185, 11.478], [7.978, 3.608, 17.155], [6.199, 6.215, 12.325], [5.016, 5.669, 6.192], [3.93, 6.607, 8.667], [7.409, 10.256, 10.794], [1.213, 7.37, 9.538], [2.382, 5.023, 12.213], [9.648, 1.973, 6.508], [4.716, 5.544, 7.77], [4.104, 0.974, 11.569], [10.43, 6.488, 9.225], [6.643, 5.344, 6.108], [5.637, 10.237, 9.031], [2.336, 6.854, 8.425], [2.965, 3.714, 7.651], [6.07, 1.26, 8.662], [7.798, 4.25, 12.476], [5.107, 6.961, 11.432], [10.417, 3.417, 6.718], [4.815, 8.59, 6.712], [8.522, 0.086, 11.918], [9.85, 0.458, 8.751], [1.5, 0.744, 10.506], [9.909, 9.959, 11.246], [2.123, 2.399, 12.472], [1.626, 7.263, 11.133], [3.967, 4.629, 5.445], [7.546, 1.38, 8.015], [0.984, 8.976, 9.317], [7.882, 2.713, 12.947], [3.644, 0.997, 6.927], [3.87, 9.921, 6.496], [9.304, 4.615, 6.488], [4.42, 3.545, 11.715], [1.226, 3.705, 5.736], [9.12, 5.65, 9.753], [7.827, 5.902, 12.348], [8.76, 9.914, 6.669], [3.258, 1.998, 5.68], [0.302, 10.297, 9.911], [8.266, 10.009, 13.36], [5.948, 2.18, 10.005], [9.672, 4.331, 10.39], [8.695, 6.559, 13.507], [2.073, 2.758, 8.603], [1.414, 5.157, 20.56], [3.153, 9.042, 22.734], [1.362, 3.685, 19.068], [10.147, 4.848, 18.77], [1.401, 7.927, 23.019], [1.383, 7.663, 20.909], [2.818, 7.607, 18.746], [8.409, 10.357, 20.811], [1.407, 10.344, 20.725], [10.126, 7.637, 18.921], [6.63, 5.009, 18.718], [8.563, 2.619, 14.392], [3.146, 0.983, 20.405], [4.837, 3.626, 19.224], [4.774, 2.406, 20.908], [10.152, 0.014, 24.122], [8.4, 4.112, 24.548], [4.899, 4.111, 24.555], [4.879, 7.601, 20.853], [8.403, 1.306, 24.497], [1.403, 9.366, 24.546], [4.892, 5.136, 20.546], [8.362, 5.172, 20.611], [3.842, 0.563, 15.886], [10.151, 9.042, 22.732], [8.4, 9.364, 24.548], [4.901, 6.555, 24.498], [3.153, 5.262, 24.124], [10.148, 1.265, 22.537], [3.153, 0.011, 24.124], [1.398, 6.556, 24.491], [8.484, 2.4, 20.887], [1.397, 1.307, 24.494], [10.148, 1.016, 20.433], [10.155, 6.225, 20.405], [8.415, 7.654, 20.949], [6.651, 0.012, 24.124], [3.154, 3.792, 22.733], [8.4, 2.676, 23.022], [7.19, 10.373, 18.578], [6.647, 3.793, 22.734], [3.153, 1.265, 22.542], [4.902, 9.363, 24.551], [1.288, 8.893, 19.274], [6.646, 6.516, 22.542], [2.501, 10.362, 18.416], [6.649, 9.044, 22.732], [1.381, 2.423, 20.764], [10.151, 6.514, 22.538], [8.4, 7.927, 23.022], [6.65, 5.261, 24.126], [3.166, 6.358, 20.341], [3.119, 4.867, 18.744], [8.446, 8.927, 19.354], [6.623, 2.492, 19.124], [2.322, 1.215, 16.904], [1.404, 4.114, 24.548], [3.152, 6.515, 22.54], [4.905, 1.306, 24.5], [10.104, 10.138, 18.821], [8.402, 6.553, 24.492], [8.426, 3.677, 19.265], [6.58, 6.424, 20.392], [10.152, 3.79, 22.733], [4.901, 7.925, 23.023], [1.403, 2.676, 23.02], [10.152, 5.262, 24.121], [6.921, 7.674, 18.864], [6.649, 0.947, 20.378], [4.867, 10.464, 20.206], [4.9, 2.675, 23.024], [6.65, 1.267, 22.54], [4.638, 9.967, 13.85], [3.189, 5.112, 16.177], [9.251, 5.096, 15.472], [0.744, 0.575, 15.893], [1.674, 3.232, 16.945], [5.171, 3.797, 17.08], [0.348, 1.859, 14.132], [8.585, 2.719, 9.672], [2.218, 10.229, 12.91], [1.735, 6.881, 13.895], [0.005, 8.742, 13.687], [8.784, 1.131, 16.739], [10.063, 2.33, 18.847], [3.203, 2.282, 18.822], [4.928, 9.104, 18.093]]}, "structure_after_r2SCAN": {"cell_angstrom": [10.5, 10.5, 30.0], "elements": "O Si O Si O O O Si O O Si Si O O Si Si O Si O Si O O O O O O Si O O Si Si O Si O O O O O O O O O Si O Si Si Si Si O O O O O O O O Si Si O O O O Si Si O O Si O O O O Si O O Hf O Hf O O O O O O O Hf Hf O Hf O O O O O O O O O O O Hf O Hf O O O Hf Hf O Hf O Hf O O O O Hf O O O O O Hf Hf Hf O Hf O Hf O O O O O Hf Hf O Hf Hf Hf O Hf O Hf O Ba Ba Ba O O O Ag Ag O O Ba Ba O O Ba", "tags": "100110101110011100010110001110011100100000011001011110001000101100111110121121111111111222122111222222212111222122212121222111112221211222211122111111111111111", "positions_angstrom": [[6.258, 1.898, 12.643], [8.084, 5.656, 6.872], [2.458, 1.23, 8.069], [2.353, 0.857, 11.812], [4.323, 6.184, 10.173], [4.621, 7.228, 5.778], [2.429, 3.257, 10.07], [8.967, 0.831, 7.457], [3.894, 7.294, 12.417], [5.775, 8.266, 10.805], [2.792, 3.582, 11.594], [7.81, 8.662, 7.074], [7.625, 8.585, 8.707], [8.368, 6.437, 10.969], [2.387, 6.59, 12.436], [6.613, 9.213, 9.814], [8.011, 5.58, 8.501], [2.859, 3.557, 6.04], [8.404, 7.239, 6.546], [5.35, 3.401, 16.494], [5.014, 1.647, 7.515], [5.327, 4.625, 15.486], [8.715, 1.658, 11.912], [6.356, 9.006, 6.442], [0.539, 3.223, 8.237], [4.599, 8.04, 8.241], [5.184, 2.114, 11.448], [6.781, 2.59, 16.541], [6.159, 6.134, 12.262], [5.016, 5.669, 6.192], [3.93, 6.607, 8.667], [7.388, 10.25, 10.76], [1.214, 7.371, 9.535], [2.377, 4.985, 12.181], [9.648, 1.973, 6.508], [4.716, 5.544, 7.77], [4.024, 0.931, 11.48], [10.43, 6.488, 9.225], [6.643, 5.344, 6.108], [5.637, 10.237, 9.031], [2.336, 6.854, 8.425], [2.965, 3.714, 7.651], [6.07, 1.26, 8.662], [7.652, 4.109, 12.238], [5.103, 6.916, 11.386], [10.417, 3.417, 6.718], [4.815, 8.59, 6.712], [8.489, 0.032, 11.901], [9.85, 0.458, 8.751], [1.419, 0.798, 10.464], [9.865, 9.9, 11.221], [2.105, 2.368, 12.466], [1.622, 7.23, 11.121], [3.967, 4.629, 5.445], [7.546, 1.38, 8.015], [0.984, 8.976, 9.317], [7.764, 2.632, 12.865], [3.644, 0.997, 6.927], [3.87, 9.921, 6.496], [9.304, 4.615, 6.488], [4.406, 3.496, 11.718], [1.226, 3.705, 5.736], [9.134, 5.636, 9.753], [7.757, 5.746, 12.329], [8.76, 9.914, 6.669], [3.258, 1.998, 5.68], [0.275, 10.283, 9.917], [8.136, 9.912, 13.308], [5.922, 2.179, 9.989], [9.708, 4.304, 10.343], [8.478, 6.28, 13.638], [2.073, 2.758, 8.603], [0.254, 4.039, 19.935], [2.016, 7.901, 22.092], [0.246, 2.591, 18.475], [9.01, 3.77, 18.116], [0.264, 6.786, 22.378], [0.232, 6.542, 20.242], [1.661, 6.447, 18.064], [7.302, 9.23, 20.179], [0.272, 9.199, 20.105], [9.006, 6.513, 18.192], [5.387, 3.895, 18.109], [8.349, 2.602, 14.33], [2.037, -0.188, 19.817], [3.713, 2.516, 18.69], [3.656, 1.246, 20.296], [9.015, -1.127, 23.481], [7.263, 2.971, 23.907], [3.762, 2.97, 23.914], [3.756, 6.492, 20.147], [7.266, 0.165, 23.856], [0.266, 8.225, 23.904], [3.781, 4.011, 20.022], [7.219, 4.052, 19.945], [3.203, -0.493, 15.679], [9.014, 7.901, 22.091], [7.263, 8.223, 23.907], [3.764, 5.414, 23.857], [2.015, 4.121, 23.483], [9.011, 0.124, 21.896], [2.016, -1.13, 23.483], [0.261, 5.415, 23.85], [7.364, 1.264, 20.244], [0.26, 0.166, 23.853], [9.04, -0.098, 19.805], [9.011, 5.131, 19.762], [7.302, 6.541, 20.285], [5.514, -1.129, 23.483], [2.017, 2.651, 22.092], [7.262, 1.535, 22.381], [6.084, 9.268, 17.938], [5.51, 2.652, 22.093], [2.016, 0.124, 21.901], [3.765, 8.222, 23.91], [0.186, 7.79, 18.62], [5.509, 5.375, 21.901], [1.472, 9.253, 17.862], [5.512, 7.902, 22.091], [0.244, 1.288, 20.142], [9.014, 5.373, 21.896], [7.263, 6.786, 22.38], [5.513, 4.12, 23.485], [2.045, 5.237, 19.727], [2.036, 3.772, 18.212], [7.338, 7.857, 18.693], [5.496, 1.392, 18.533], [1.579, 0.215, 16.441], [0.267, 2.973, 23.906], [2.015, 5.374, 21.899], [3.768, 0.165, 23.859], [9.014, 9.04, 18.16], [7.265, 5.412, 23.851], [7.27, 2.538, 18.643], [5.458, 5.313, 19.744], [9.015, 2.649, 22.092], [3.764, 6.784, 22.382], [0.266, 1.535, 22.379], [9.015, 4.121, 23.48], [5.92, 6.494, 18.141], [5.533, -0.188, 19.74], [3.764, 9.323, 19.59], [3.763, 1.534, 22.383], [5.513, 0.126, 21.899], [4.448, 9.684, 13.698], [2.263, 4.364, 15.708], [7.98, 4.931, 15.828], [0.027, -0.402, 15.396], [0.744, 2.229, 16.379], [3.957, 2.565, 16.506], [-0.009, 1.731, 14.241], [8.602, 2.695, 9.687], [2.121, 10.152, 12.786], [1.784, 6.806, 13.873], [-0.173, 8.378, 13.539], [8.073, 0.245, 15.992], [8.96, 1.264, 18.229], [2.066, 1.196, 18.299], [3.833, 7.924, 17.469]]}, "run_times": ["melt and quench of 2 cells with the learned potential PET-MAD, 64 runs (159 atoms): 2,078 to 5,082 s each on 4 vCPUs (AMD EPYC, Intel Xeon).", "r²SCAN relaxation, 126 runs (159 atoms): 127 to 819 s each on 16 vCPUs (AMD EPYC, Intel Xeon).", "HSE06 single point, 4 runs (159 atoms): 568 to 1,014 s each on 16 vCPUs (AMD EPYC, Intel Xeon)."]}